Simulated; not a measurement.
{"formula": "C12H12GdNaO12", "space_group": "C222_1", "property": "infrared spectrum", "method": {"name": "r²SCAN+rVV10, from the harmonic vibrations at Γ and the Born charges, with those charges from Berry phases, and with the electronic permittivity in HSE06", "program": "dft", "known_error": "In our tests of r²SCAN on 200 measured infrared and Raman lines of 41 crystals, half of the frequencies were within 1.6% and nine in ten within 7%, soft ones worst, but no intensity was compared with a measurement; none of those tests was on a magnet."}, "notes": ["In our tests HSE06's electronic permittivity was 5% below the measured one in MnO, and 7 to 25% below PBEsol+U's in four oxides.", "By symmetry, the optical modes are 54A, seen in Raman spectra alone; and 59B1 + 53B2 + 59B3, seen in both Raman and infrared spectra.", "Only a few kinds of bond are examined in naming a mode's motion, so it may also stretch others.", "The lines are at their harmonic, transverse frequencies, and a negative one is imaginary. Stability away from Γ wasn't calculated. Intensities are areas, averaged over directions and for a mole of the formula as it's written. A relative one has the largest as 100, and is null where symmetry forbids the line. Brackets give the direction of the field that is absorbed. Only the main shares of the kinetic energy are given.", "The remaining notes are on the crystal's structure and ground state.", "The gap in r²SCAN+rVV10 is typically 20 to 30% too narrow, by our tests.", "r²SCAN+rVV10 can choose the wrong magnetic order, or give one to a crystal that really has none."], "caution": "Some of these results are doubtful; see the notes after them.", "values": {"infrared_active_lines": 171, "strongest_line_cm-1": 2912, "its_intensity_km_per_mol": 7411, "total_intensity_km_per_mol": 24660, "highest_polar_longitudinal_frequency_cm-1": 3723, "lines": [{"frequency_cm-1": -60, "symmetry": "B2 (∥ b)", "relative_intensity": 0, "raman_active": true, "kinetic_energy": "C 76%, H 22%", "motion": "turns C₈H₄O₄ groups"}, {"frequency_cm-1": 48, "symmetry": "B1 (∥ c)", "relative_intensity": 0, "raman_active": true, "kinetic_energy": "C 54%, Gd 22%, O 19%"}, {"frequency_cm-1": 48, "symmetry": "B3 (∥ a)", "relative_intensity": 0, "raman_active": true, "kinetic_energy": "O 62%, C 16%"}, {"frequency_cm-1": 50, "symmetry": "A", "relative_intensity": null, "raman_active": true, "kinetic_energy": "C 72%, H 22%", "motion": "turns C₈H₄O₄ groups"}, {"frequency_cm-1": 57, "symmetry": "B3 (∥ a)", "relative_intensity": 0, "raman_active": true, "kinetic_energy": "O 41%, C 39%, Gd 17%"}, {"frequency_cm-1": 59, "symmetry": "B1 (∥ c)", "relative_intensity": 0, "raman_active": true, "kinetic_energy": "C 53%, O 29%", "motion": "shifts C₈H₄O₄ groups"}, {"frequency_cm-1": 67, "symmetry": "B1 (∥ c)", "relative_intensity": 0, "raman_active": true, "kinetic_energy": "O 47%, Gd 26%, C 16%"}, {"frequency_cm-1": 69, "symmetry": "B3 (∥ a)", "relative_intensity": 0, "raman_active": true, "kinetic_energy": "O 47%, Na 26%"}, {"frequency_cm-1": 73, "symmetry": "B1 (∥ c)", "relative_intensity": 0, "raman_active": true, "kinetic_energy": "O 79%", "motion": "shifts H₂O groups"}, {"frequency_cm-1": 78, "symmetry": "B3 (∥ a)", "relative_intensity": 0, "raman_active": true, "kinetic_energy": "O 68%, Gd 19%", "motion": "shifts H₂O groups"}, {"frequency_cm-1": 79, "symmetry": "B1 (∥ c)", "relative_intensity": 0, "raman_active": true, "kinetic_energy": "O 44%, Na 33%"}, {"frequency_cm-1": 81, "symmetry": "A", "relative_intensity": null, "raman_active": true, "kinetic_energy": "O 78%", "motion": "shifts H₂O groups"}, {"frequency_cm-1": 84, "symmetry": "B2 (∥ b)", "relative_intensity": 0, "raman_active": true, "kinetic_energy": "O 82%", "motion": "shifts H₂O groups"}, {"frequency_cm-1": 91, "symmetry": "A", "relative_intensity": null, "raman_active": true, "kinetic_energy": "O 51%, C 27%, Gd 18%"}, {"frequency_cm-1": 94, "symmetry": "B3 (∥ a)", "relative_intensity": 0, "raman_active": true, "kinetic_energy": "C 76%, O 18%", "motion": "shifts C₈H₄O₄ groups"}, {"frequency_cm-1": 97, "symmetry": "B1 (∥ c)", "relative_intensity": 0, "raman_active": true, "kinetic_energy": "O 58%, C 27%"}, {"frequency_cm-1": 107, "symmetry": "A", "relative_intensity": null, "raman_active": true, "kinetic_energy": "O 71%"}, {"frequency_cm-1": 107, "symmetry": "B3 (∥ a)", "relative_intensity": 0, "raman_active": true, "kinetic_energy": "O 54%, C 19%, Gd 18%"}, {"frequency_cm-1": 109, "symmetry": "B2 (∥ b)", "relative_intensity": 0, "raman_active": true, "kinetic_energy": "O 93%", "motion": "bends C₈H₄O₄ groups"}, {"frequency_cm-1": 115, "symmetry": "B3 (∥ a)", "relative_intensity": 0, "raman_active": true, "kinetic_energy": "O 52%, C 29%"}, {"frequency_cm-1": 115, "symmetry": "B1 (∥ c)", "relative_intensity": 0, "raman_active": true, "kinetic_energy": "O 60%, C 24%"}, {"frequency_cm-1": 120, "symmetry": "B2 (∥ b)", "relative_intensity": 0, "raman_active": true, "kinetic_energy": "O 82%", "motion": "turns C₄H₄O₆ groups"}, {"frequency_cm-1": 124, "symmetry": "B1 (∥ c)", "relative_intensity": 0, "raman_active": true, "kinetic_energy": "O 64%, C 27%"}, {"frequency_cm-1": 126, "symmetry": "B3 (∥ a)", "relative_intensity": 0, "raman_active": true, "kinetic_energy": "O 59%, C 28%"}, {"frequency_cm-1": 129, "symmetry": "A", "relative_intensity": null, "raman_active": true, "kinetic_energy": "O 72%"}, {"frequency_cm-1": 132, "symmetry": "B2 (∥ b)", "relative_intensity": 0, "raman_active": true, "kinetic_energy": "O 90%"}, {"frequency_cm-1": 137, "symmetry": "A", "relative_intensity": null, "raman_active": true, "kinetic_energy": "O 77%"}, {"frequency_cm-1": 138, "symmetry": "B1 (∥ c)", "relative_intensity": 0, "raman_active": true, "kinetic_energy": "O 74%, C 19%"}, {"frequency_cm-1": 144, "symmetry": "B2 (∥ b)", "relative_intensity": 0, "raman_active": true, "kinetic_energy": "Na 54%, O 41%"}, {"frequency_cm-1": 147, "symmetry": "A", "relative_intensity": null, "raman_active": true, "kinetic_energy": "O 59%, Na 29%"}, {"frequency_cm-1": 153, "symmetry": "B3 (∥ a)", "relative_intensity": 0, "raman_active": true, "kinetic_energy": "O 69%, C 27%", "motion": "bends C₈H₄O₄ groups"}, {"frequency_cm-1": 159, "symmetry": "B1 (∥ c)", "relative_intensity": 0, "raman_active": true, "kinetic_energy": "O 72%, C 19%"}, {"frequency_cm-1": 161, "symmetry": "A", "relative_intensity": null, "raman_active": true, "kinetic_energy": "O 66%, C 16%"}, {"frequency_cm-1": 168, "symmetry": "B2 (∥ b)", "relative_intensity": 0, "raman_active": true, "kinetic_energy": "O 63%, C 23%"}, {"frequency_cm-1": 169, "symmetry": "B3 (∥ a)", "relative_intensity": 0, "raman_active": true, "kinetic_energy": "O 55%, C 22%"}, {"frequency_cm-1": 170, "symmetry": "A", "relative_intensity": null, "raman_active": true, "kinetic_energy": "O 71%, C 18%"}, {"frequency_cm-1": 170, "symmetry": "B2 (∥ b)", "relative_intensity": 0, "raman_active": true, "kinetic_energy": "O 81%", "motion": "shifts H₂O groups"}, {"frequency_cm-1": 180, "symmetry": "B3 (∥ a)", "relative_intensity": 0, "raman_active": true, "kinetic_energy": "O 45%, Gd 28%, C 19%"}, {"frequency_cm-1": 180, "symmetry": "B2 (∥ b)", "relative_intensity": 1, "raman_active": true, "kinetic_energy": "O 47%, C 31%, Gd 19%"}, {"frequency_cm-1": 188, "symmetry": "A", "relative_intensity": null, "raman_active": true, "kinetic_energy": "O 70%"}, {"frequency_cm-1": 189, "symmetry": "B1 (∥ c)", "relative_intensity": 2, "raman_active": true, "kinetic_energy": "O 50%, Gd 23%"}, {"frequency_cm-1": 193, "symmetry": "B1 (∥ c)", "relative_intensity": 0, "raman_active": true, "kinetic_energy": "O 45%, Na 29%"}, {"frequency_cm-1": 196, "symmetry": "B3 (∥ a)", "relative_intensity": 0, "raman_active": true, "kinetic_energy": "O 64%, Gd 21%"}, {"frequency_cm-1": 203, "symmetry": "A", "relative_intensity": null, "raman_active": true, "kinetic_energy": "O 81%"}, {"frequency_cm-1": 203, "symmetry": "B1 (∥ c)", "relative_intensity": 0, "raman_active": true, "kinetic_energy": "O 48%, Na 30%"}, {"frequency_cm-1": 209, "symmetry": "B3 (∥ a)", "relative_intensity": 0, "raman_active": true, "kinetic_energy": "Na 61%, O 24%"}, {"frequency_cm-1": 211, "symmetry": "B2 (∥ b)", "relative_intensity": 1, "raman_active": true, "kinetic_energy": "O 76%", "motion": "bends C₄H₄O₆ groups"}, {"frequency_cm-1": 217, "symmetry": "B1 (∥ c)", "relative_intensity": 0, "raman_active": true, "kinetic_energy": "C 35%, O 35%, Gd 16%"}, {"frequency_cm-1": 237, "symmetry": "B3 (∥ a)", "relative_intensity": 0, "raman_active": true, "kinetic_energy": "O 54%, C 31%"}, {"frequency_cm-1": 243, "symmetry": "B3 (∥ a)", "relative_intensity": 0, "raman_active": true, "kinetic_energy": "C 56%, O 37%", "motion": "bends C₈H₄O₄ groups"}, {"frequency_cm-1": 250, "symmetry": "B1 (∥ c)", "relative_intensity": 0, "raman_active": true, "kinetic_energy": "O 58%, C 30%"}, {"frequency_cm-1": 250, "symmetry": "B2 (∥ b)", "relative_intensity": 0, "raman_active": true, "kinetic_energy": "O 67%, Na 25%", "motion": "shifts H₂O groups"}, {"frequency_cm-1": 250, "symmetry": "A", "relative_intensity": null, "raman_active": true, "kinetic_energy": "O 68%, Na 15%"}, {"frequency_cm-1": 255, "symmetry": "A", "relative_intensity": null, "raman_active": true, "kinetic_energy": "O 67%"}, {"frequency_cm-1": 256, "symmetry": "B1 (∥ c)", "relative_intensity": 0, "raman_active": true, "kinetic_energy": "C 43%, O 36%", "motion": "bends C₈H₄O₄ groups"}, {"frequency_cm-1": 260, "symmetry": "B2 (∥ b)", "relative_intensity": 0, "raman_active": true, "kinetic_energy": "O 78%", "motion": "bends C₄H₄O₆ groups"}, {"frequency_cm-1": 264, "symmetry": "B3 (∥ a)", "relative_intensity": 0, "raman_active": true, "kinetic_energy": "O 65%, C 24%"}, {"frequency_cm-1": 268, "symmetry": "B1 (∥ c)", "relative_intensity": 0, "raman_active": true, "kinetic_energy": "O 70%, C 21%"}, {"frequency_cm-1": 278, "symmetry": "B3 (∥ a)", "relative_intensity": 0, "raman_active": true, "kinetic_energy": "O 71%, C 18%"}, {"frequency_cm-1": 283, "symmetry": "B3 (∥ a)", "relative_intensity": 0, "raman_active": true, "kinetic_energy": "O 55%, Na 35%"}, {"frequency_cm-1": 286, "symmetry": "B1 (∥ c)", "relative_intensity": 0, "raman_active": true, "kinetic_energy": "O 49%, Na 31%, C 15%"}, {"frequency_cm-1": 303, "symmetry": "B3 (∥ a)", "relative_intensity": 4, "raman_active": true, "kinetic_energy": "O 74%, C 16%", "motion": "bends C₄H₄O₆ groups"}, {"frequency_cm-1": 310, "symmetry": "B1 (∥ c)", "relative_intensity": 0, "raman_active": true, "kinetic_energy": "O 75%", "motion": "stretches Gd–O"}, {"frequency_cm-1": 322, "symmetry": "B3 (∥ a)", "relative_intensity": 0, "raman_active": true, "kinetic_energy": "O 65%, C 28%", "motion": "bends C₈H₄O₄ groups"}, {"frequency_cm-1": 322, "symmetry": "B1 (∥ c)", "relative_intensity": 0, "raman_active": true, "kinetic_energy": "O 67%, C 26%", "motion": "bends C₈H₄O₄ groups"}, {"frequency_cm-1": 340, "symmetry": "A", "relative_intensity": null, "raman_active": true, "kinetic_energy": "O 93%", "motion": "bends C₄H₄O₆ groups"}, {"frequency_cm-1": 353, "symmetry": "B2 (∥ b)", "relative_intensity": 0, "raman_active": true, "kinetic_energy": "O 74%, C 22%", "motion": "bends C₈H₄O₄ groups"}, {"frequency_cm-1": 353, "symmetry": "B1 (∥ c)", "relative_intensity": 0, "raman_active": true, "kinetic_energy": "O 66%, C 25%", "motion": "bends C₄H₄O₆ groups"}, {"frequency_cm-1": 353, "symmetry": "B3 (∥ a)", "relative_intensity": 0, "raman_active": true, "kinetic_energy": "O 67%, C 25%", "motion": "bends C₄H₄O₆ groups"}, {"frequency_cm-1": 369, "symmetry": "A", "relative_intensity": null, "raman_active": true, "kinetic_energy": "O 76%, C 17%", "motion": "bends C₄H₄O₆ groups"}, {"frequency_cm-1": 371, "symmetry": "B2 (∥ b)", "relative_intensity": 0, "raman_active": true, "kinetic_energy": "O 89%", "motion": "bends C₄H₄O₆ groups"}, {"frequency_cm-1": 377, "symmetry": "A", "relative_intensity": null, "raman_active": true, "kinetic_energy": "O 69%, C 26%", "motion": "bends C₈H₄O₄ groups"}, {"frequency_cm-1": 383, "symmetry": "B2 (∥ b)", "relative_intensity": 0, "raman_active": true, "kinetic_energy": "O 73%, C 24%", "motion": "bends C₄H₄O₆ groups"}, {"frequency_cm-1": 397, "symmetry": "A", "relative_intensity": null, "raman_active": true, "kinetic_energy": "C 68%, H 31%", "motion": "bends C₈H₄O₄ groups"}, {"frequency_cm-1": 398, "symmetry": "B2 (∥ b)", "relative_intensity": 0, "raman_active": true, "kinetic_energy": "C 65%, H 35%", "motion": "bends C₈H₄O₄ groups"}, {"frequency_cm-1": 426, "symmetry": "B3 (∥ a)", "relative_intensity": 0, "raman_active": true, "kinetic_energy": "O 66%, H 23%", "motion": "bends C₄H₄O₆ groups"}, {"frequency_cm-1": 427, "symmetry": "B2 (∥ b)", "relative_intensity": 0, "raman_active": true, "kinetic_energy": "O 82%", "motion": "bends C₄H₄O₆ groups"}, {"frequency_cm-1": 429, "symmetry": "A", "relative_intensity": null, "raman_active": true, "kinetic_energy": "O 80%", "motion": "bends C₄H₄O₆ groups"}, {"frequency_cm-1": 430, "symmetry": "B1 (∥ c)", "relative_intensity": 0, "raman_active": true, "kinetic_energy": "O 62%, H 21%, C 15%", "motion": "bends C₄H₄O₆ groups"}, {"frequency_cm-1": 439, "symmetry": "B3 (∥ a)", "relative_intensity": 0, "raman_active": true, "kinetic_energy": "H 57%, C 23%, O 19%"}, {"frequency_cm-1": 440, "symmetry": "B1 (∥ c)", "relative_intensity": 0, "raman_active": true, "kinetic_energy": "H 52%, O 24%, C 22%"}, {"frequency_cm-1": 457, "symmetry": "B1 (∥ c)", "relative_intensity": 0, "raman_active": true, "kinetic_energy": "H 48%, C 45%", "motion": "bends C₈H₄O₄ groups"}, {"frequency_cm-1": 468, "symmetry": "B3 (∥ a)", "relative_intensity": 0, "raman_active": true, "kinetic_energy": "C 51%, H 41%", "motion": "bends C₈H₄O₄ groups"}, {"frequency_cm-1": 482, "symmetry": "A", "relative_intensity": null, "raman_active": true, "kinetic_energy": "H 94%", "motion": "turns H₂O groups"}, {"frequency_cm-1": 485, "symmetry": "B2 (∥ b)", "relative_intensity": 0, "raman_active": true, "kinetic_energy": "H 91%", "motion": "turns H₂O groups"}, {"frequency_cm-1": 513, "symmetry": "B3 (∥ a)", "relative_intensity": 0, "raman_active": true, "kinetic_energy": "O 54%, C 27%, H 19%", "motion": "bends C₈H₄O₄ groups"}, {"frequency_cm-1": 517, "symmetry": "B1 (∥ c)", "relative_intensity": 0, "raman_active": true, "kinetic_energy": "O 59%, C 28%", "motion": "bends C₈H₄O₄ groups"}, {"frequency_cm-1": 522, "symmetry": "B2 (∥ b)", "relative_intensity": 3, "raman_active": true, "kinetic_energy": "H 60%, O 27%", "motion": "turns H₂O groups"}, {"frequency_cm-1": 525, "symmetry": "A", "relative_intensity": null, "raman_active": true, "kinetic_energy": "O 58%, H 26%, C 15%", "motion": "bends C₄H₄O₆ groups"}, {"frequency_cm-1": 533, "symmetry": "B2 (∥ b)", "relative_intensity": 0, "raman_active": true, "kinetic_energy": "O 53%, H 35%"}, {"frequency_cm-1": 535, "symmetry": "A", "relative_intensity": null, "raman_active": true, "kinetic_energy": "H 37%, O 35%, C 27%"}, {"frequency_cm-1": 543, "symmetry": "B2 (∥ b)", "relative_intensity": 7, "raman_active": true, "kinetic_energy": "O 58%, C 33%", "motion": "bends C₈H₄O₄ groups"}, {"frequency_cm-1": 545, "symmetry": "B1 (∥ c)", "relative_intensity": 0, "raman_active": true, "kinetic_energy": "H 42%, O 33%, C 24%", "motion": "bends C₈H₄O₄ groups"}, {"frequency_cm-1": 547, "symmetry": "A", "relative_intensity": null, "raman_active": true, "kinetic_energy": "O 44%, H 39%, C 17%"}, {"frequency_cm-1": 553, "symmetry": "B3 (∥ a)", "relative_intensity": 1, "raman_active": true, "kinetic_energy": "O 44%, C 28%, H 28%", "motion": "bends C₈H₄O₄ groups"}, {"frequency_cm-1": 566, "symmetry": "B3 (∥ a)", "relative_intensity": 0, "raman_active": true, "kinetic_energy": "O 41%, H 40%, C 19%"}, {"frequency_cm-1": 569, "symmetry": "B1 (∥ c)", "relative_intensity": 0, "raman_active": true, "kinetic_energy": "H 43%, O 38%, C 19%"}, {"frequency_cm-1": 576, "symmetry": "B3 (∥ a)", "relative_intensity": 3, "raman_active": true, "kinetic_energy": "O 44%, H 35%, C 21%"}, {"frequency_cm-1": 578, "symmetry": "B1 (∥ c)", "relative_intensity": 0, "raman_active": true, "kinetic_energy": "O 51%, H 24%, C 24%"}, {"frequency_cm-1": 624, "symmetry": "B2 (∥ b)", "relative_intensity": 2, "raman_active": true, "kinetic_energy": "H 90%", "motion": "turns H₂O groups"}, {"frequency_cm-1": 626, "symmetry": "A", "relative_intensity": null, "raman_active": true, "kinetic_energy": "H 86%", "motion": "turns H₂O groups"}, {"frequency_cm-1": 632, "symmetry": "B1 (∥ c)", "relative_intensity": 0, "raman_active": true, "kinetic_energy": "H 56%, C 41%"}, {"frequency_cm-1": 634, "symmetry": "B3 (∥ a)", "relative_intensity": 0, "raman_active": true, "kinetic_energy": "H 54%, C 43%"}, {"frequency_cm-1": 648, "symmetry": "B3 (∥ a)", "relative_intensity": 0, "raman_active": true, "kinetic_energy": "C 52%, H 44%", "motion": "bends C₈H₄O₄ groups"}, {"frequency_cm-1": 650, "symmetry": "B1 (∥ c)", "relative_intensity": 0, "raman_active": true, "kinetic_energy": "C 54%, H 42%", "motion": "bends C₈H₄O₄ groups"}, {"frequency_cm-1": 692, "symmetry": "A", "relative_intensity": null, "raman_active": true, "kinetic_energy": "C 78%, O 19%", "motion": "bends C₄H₄O₆ groups"}, {"frequency_cm-1": 697, "symmetry": "B3 (∥ a)", "relative_intensity": 0, "raman_active": true, "kinetic_energy": "C 81%", "motion": "bends C₈H₄O₄ groups"}, {"frequency_cm-1": 699, "symmetry": "B2 (∥ b)", "relative_intensity": 0, "raman_active": true, "kinetic_energy": "C 76%, O 20%", "motion": "bends C₄H₄O₆ groups"}, {"frequency_cm-1": 701, "symmetry": "B1 (∥ c)", "relative_intensity": 0, "raman_active": true, "kinetic_energy": "C 80%", "motion": "bends C₈H₄O₄ groups"}, {"frequency_cm-1": 725, "symmetry": "B2 (∥ b)", "relative_intensity": 0, "raman_active": true, "kinetic_energy": "C 54%, O 34%", "motion": "bends C₈H₄O₄ groups"}, {"frequency_cm-1": 737, "symmetry": "B1 (∥ c)", "relative_intensity": 3, "raman_active": true, "kinetic_energy": "C 53%, H 38%", "motion": "bends C₈H₄O₄ groups"}, {"frequency_cm-1": 740, "symmetry": "A", "relative_intensity": null, "raman_active": true, "kinetic_energy": "C 51%, O 33%, H 16%", "motion": "bends C₈H₄O₄ groups"}, {"frequency_cm-1": 749, "symmetry": "B3 (∥ a)", "relative_intensity": 0, "raman_active": true, "kinetic_energy": "C 48%, O 34%, H 18%", "motion": "bends C₄H₄O₆ groups"}, {"frequency_cm-1": 750, "symmetry": "B1 (∥ c)", "relative_intensity": 0, "raman_active": true, "kinetic_energy": "O 48%, C 42%", "motion": "bends C₄H₄O₆ groups"}, {"frequency_cm-1": 754, "symmetry": "B3 (∥ a)", "relative_intensity": 0, "raman_active": true, "kinetic_energy": "C 51%, H 28%, O 21%", "motion": "bends C₈H₄O₄ groups"}, {"frequency_cm-1": 781, "symmetry": "A", "relative_intensity": null, "raman_active": true, "kinetic_energy": "O 55%, C 40%", "motion": "bends C₄H₄O₆ groups"}, {"frequency_cm-1": 785, "symmetry": "B2 (∥ b)", "relative_intensity": 1, "raman_active": true, "kinetic_energy": "O 55%, C 39%", "motion": "bends C₄H₄O₆ groups"}, {"frequency_cm-1": 797, "symmetry": "B3 (∥ a)", "relative_intensity": 0, "raman_active": true, "kinetic_energy": "C 65%, O 29%", "motion": "bends C₄H₄O₆ groups"}, {"frequency_cm-1": 799, "symmetry": "B1 (∥ c)", "relative_intensity": 0, "raman_active": true, "kinetic_energy": "C 67%, O 27%", "motion": "bends C₄H₄O₆ groups"}, {"frequency_cm-1": 818, "symmetry": "A", "relative_intensity": null, "raman_active": true, "kinetic_energy": "O 46%, C 36%, H 18%"}, {"frequency_cm-1": 821, "symmetry": "B2 (∥ b)", "relative_intensity": 3, "raman_active": true, "kinetic_energy": "O 45%, C 36%, H 18%"}, {"frequency_cm-1": 822, "symmetry": "B3 (∥ a)", "relative_intensity": 0, "raman_active": true, "kinetic_energy": "C 81%", "motion": "bends C₈H₄O₄ groups"}, {"frequency_cm-1": 829, "symmetry": "B1 (∥ c)", "relative_intensity": 0, "raman_active": true, "kinetic_energy": "C 81%", "motion": "bends C₈H₄O₄ groups"}, {"frequency_cm-1": 833, "symmetry": "B2 (∥ b)", "relative_intensity": 0, "raman_active": true, "kinetic_energy": "H 77%, C 23%", "motion": "bends C₈H₄O₄ groups"}, {"frequency_cm-1": 844, "symmetry": "A", "relative_intensity": null, "raman_active": true, "kinetic_energy": "H 77%, C 23%", "motion": "bends C₈H₄O₄ groups"}, {"frequency_cm-1": 878, "symmetry": "B2 (∥ b)", "relative_intensity": 0, "raman_active": true, "kinetic_energy": "O 49%, C 46%", "motion": "stretches C–C symmetrically"}, {"frequency_cm-1": 881, "symmetry": "A", "relative_intensity": null, "raman_active": true, "kinetic_energy": "O 51%, C 44%", "motion": "stretches C–C symmetrically"}, {"frequency_cm-1": 887, "symmetry": "B1 (∥ c)", "relative_intensity": 0, "raman_active": true, "kinetic_energy": "C 57%, H 40%", "motion": "bends C₈H₄O₄ groups"}, {"frequency_cm-1": 895, "symmetry": "B3 (∥ a)", "relative_intensity": 0, "raman_active": true, "kinetic_energy": "C 51%, H 47%", "motion": "bends C₈H₄O₄ groups"}, {"frequency_cm-1": 924, "symmetry": "B1 (∥ c)", "relative_intensity": 0, "raman_active": true, "kinetic_energy": "H 85%", "motion": "bends C₄H₄O₆ groups"}, {"frequency_cm-1": 925, "symmetry": "B3 (∥ a)", "relative_intensity": 1, "raman_active": true, "kinetic_energy": "H 81%", "motion": "bends C₄H₄O₆ groups"}, {"frequency_cm-1": 969, "symmetry": "B2 (∥ b)", "relative_intensity": 0, "raman_active": true, "kinetic_energy": "C 54%, O 36%", "motion": "stretches C–C"}, {"frequency_cm-1": 971, "symmetry": "A", "relative_intensity": null, "raman_active": true, "kinetic_energy": "C 53%, O 35%", "motion": "stretches C–C"}, {"frequency_cm-1": 974, "symmetry": "B3 (∥ a)", "relative_intensity": 0, "raman_active": true, "kinetic_energy": "C 47%, O 39%", "motion": "stretches C–C"}, {"frequency_cm-1": 978, "symmetry": "B1 (∥ c)", "relative_intensity": 0, "raman_active": true, "kinetic_energy": "C 47%, O 40%", "motion": "stretches C–C"}, {"frequency_cm-1": 984, "symmetry": "A", "relative_intensity": null, "raman_active": true, "kinetic_energy": "H 69%, C 31%", "motion": "bends C₈H₄O₄ groups"}, {"frequency_cm-1": 985, "symmetry": "B3 (∥ a)", "relative_intensity": 0, "raman_active": true, "kinetic_energy": "H 71%, C 29%", "motion": "bends C₈H₄O₄ groups"}, {"frequency_cm-1": 989, "symmetry": "B2 (∥ b)", "relative_intensity": 0, "raman_active": true, "kinetic_energy": "H 69%, C 31%", "motion": "bends C₈H₄O₄ groups"}, {"frequency_cm-1": 992, "symmetry": "B1 (∥ c)", "relative_intensity": 0, "raman_active": true, "kinetic_energy": "H 72%, C 27%", "motion": "bends C₈H₄O₄ groups"}, {"frequency_cm-1": 998, "symmetry": "B2 (∥ b)", "relative_intensity": 0, "raman_active": true, "kinetic_energy": "H 76%", "motion": "bends C₄H₄O₆ groups"}, {"frequency_cm-1": 998, "symmetry": "A", "relative_intensity": null, "raman_active": true, "kinetic_energy": "H 75%, O 15%", "motion": "bends C₄H₄O₆ groups"}, {"frequency_cm-1": 1027, "symmetry": "A", "relative_intensity": null, "raman_active": true, "kinetic_energy": "C 88%", "motion": "stretches C–C"}, {"frequency_cm-1": 1029, "symmetry": "B2 (∥ b)", "relative_intensity": 0, "raman_active": true, "kinetic_energy": "C 86%", "motion": "stretches C–C"}, {"frequency_cm-1": 1038, "symmetry": "A", "relative_intensity": null, "raman_active": true, "kinetic_energy": "C 69%, H 30%", "motion": "bends C₈H₄O₄ groups"}, {"frequency_cm-1": 1039, "symmetry": "B2 (∥ b)", "relative_intensity": 0, "raman_active": true, "kinetic_energy": "C 69%, H 30%", "motion": "bends C₈H₄O₄ groups"}, {"frequency_cm-1": 1078, "symmetry": "B1 (∥ c)", "relative_intensity": 3, "raman_active": true, "kinetic_energy": "C 60%, O 27%", "motion": "stretches C–O"}, {"frequency_cm-1": 1079, "symmetry": "B3 (∥ a)", "relative_intensity": 0, "raman_active": true, "kinetic_energy": "C 60%, O 27%", "motion": "stretches C–O"}, {"frequency_cm-1": 1087, "symmetry": "A", "relative_intensity": null, "raman_active": true, "kinetic_energy": "C 55%, O 38%", "motion": "stretches C–O"}, {"frequency_cm-1": 1089, "symmetry": "B2 (∥ b)", "relative_intensity": 4, "raman_active": true, "kinetic_energy": "C 55%, O 37%", "motion": "stretches C–O"}, {"frequency_cm-1": 1126, "symmetry": "B1 (∥ c)", "relative_intensity": 0, "raman_active": true, "kinetic_energy": "H 77%, C 23%", "motion": "bends C₈H₄O₄ groups"}, {"frequency_cm-1": 1127, "symmetry": "B3 (∥ a)", "relative_intensity": 0, "raman_active": true, "kinetic_energy": "H 77%, C 23%", "motion": "bends C₈H₄O₄ groups"}, {"frequency_cm-1": 1153, "symmetry": "B2 (∥ b)", "relative_intensity": 0, "raman_active": true, "kinetic_energy": "C 66%, O 21%", "motion": "stretches C–C"}, {"frequency_cm-1": 1155, "symmetry": "A", "relative_intensity": null, "raman_active": true, "kinetic_energy": "C 65%, O 19%, H 15%", "motion": "stretches C–C"}, {"frequency_cm-1": 1172, "symmetry": "A", "relative_intensity": null, "raman_active": true, "kinetic_energy": "C 53%, H 27%, O 20%"}, {"frequency_cm-1": 1173, "symmetry": "B2 (∥ b)", "relative_intensity": 0, "raman_active": true, "kinetic_energy": "C 53%, H 27%, O 20%"}, {"frequency_cm-1": 1206, "symmetry": "B2 (∥ b)", "relative_intensity": 0, "raman_active": true, "kinetic_energy": "H 77%, C 20%", "motion": "bends C₈H₄O₄ groups"}, {"frequency_cm-1": 1213, "symmetry": "A", "relative_intensity": null, "raman_active": true, "kinetic_energy": "H 76%, C 22%", "motion": "bends C₈H₄O₄ groups"}, {"frequency_cm-1": 1253, "symmetry": "B3 (∥ a)", "relative_intensity": 0, "raman_active": true, "kinetic_energy": "H 65%, C 27%", "motion": "bends C₄H₄O₆ groups"}, {"frequency_cm-1": 1254, "symmetry": "B1 (∥ c)", "relative_intensity": 0, "raman_active": true, "kinetic_energy": "H 67%, C 27%", "motion": "bends C₄H₄O₆ groups"}, {"frequency_cm-1": 1265, "symmetry": "B2 (∥ b)", "relative_intensity": 0, "raman_active": true, "kinetic_energy": "H 82%, C 16%", "motion": "bends C₄H₄O₆ groups"}, {"frequency_cm-1": 1267, "symmetry": "A", "relative_intensity": null, "raman_active": true, "kinetic_energy": "H 84%, C 15%", "motion": "bends C₄H₄O₆ groups"}, {"frequency_cm-1": 1317, "symmetry": "B3 (∥ a)", "relative_intensity": 0, "raman_active": true, "kinetic_energy": "H 76%, C 24%", "motion": "bends C₈H₄O₄ groups"}, {"frequency_cm-1": 1317, "symmetry": "B1 (∥ c)", "relative_intensity": 0, "raman_active": true, "kinetic_energy": "H 76%, C 24%", "motion": "bends C₈H₄O₄ groups"}, {"frequency_cm-1": 1324, "symmetry": "B3 (∥ a)", "relative_intensity": 0, "raman_active": true, "kinetic_energy": "H 87%", "motion": "bends C₄H₄O₆ groups"}, {"frequency_cm-1": 1326, "symmetry": "B1 (∥ c)", "relative_intensity": 0, "raman_active": true, "kinetic_energy": "H 87%", "motion": "bends C₄H₄O₆ groups"}, {"frequency_cm-1": 1363, "symmetry": "A", "relative_intensity": null, "raman_active": true, "kinetic_energy": "H 75%, C 17%", "motion": "bends C₄H₄O₆ groups"}, {"frequency_cm-1": 1366, "symmetry": "B2 (∥ b)", "relative_intensity": 13, "raman_active": true, "kinetic_energy": "H 75%, C 19%", "motion": "bends C₄H₄O₆ groups"}, {"frequency_cm-1": 1368, "symmetry": "B1 (∥ c)", "relative_intensity": 0, "raman_active": true, "kinetic_energy": "C 96%", "motion": "stretches C–C antisymmetrically"}, {"frequency_cm-1": 1374, "symmetry": "B3 (∥ a)", "relative_intensity": 1, "raman_active": true, "kinetic_energy": "C 97%", "motion": "stretches C–C antisymmetrically"}, {"frequency_cm-1": 1392, "symmetry": "A", "relative_intensity": null, "raman_active": true, "kinetic_energy": "C 66%, O 28%", "motion": "stretches C–O symmetrically"}, {"frequency_cm-1": 1405, "symmetry": "B1 (∥ c)", "relative_intensity": 4, "raman_active": true, "kinetic_energy": "C 46%, O 34%, H 21%", "motion": "stretches C–O symmetrically"}, {"frequency_cm-1": 1410, "symmetry": "B3 (∥ a)", "relative_intensity": 1, "raman_active": true, "kinetic_energy": "C 47%, O 34%, H 19%", "motion": "stretches C–O symmetrically"}, {"frequency_cm-1": 1411, "symmetry": "B2 (∥ b)", "relative_intensity": 21, "raman_active": true, "kinetic_energy": "C 63%, O 25%", "motion": "stretches C–O symmetrically"}, {"frequency_cm-1": 1414, "symmetry": "B1 (∥ c)", "relative_intensity": 0, "raman_active": true, "kinetic_energy": "C 72%, H 24%", "motion": "stretches C–C"}, {"frequency_cm-1": 1418, "symmetry": "B3 (∥ a)", "relative_intensity": 0, "raman_active": true, "kinetic_energy": "C 73%, H 25%", "motion": "stretches C–C"}, {"frequency_cm-1": 1444, "symmetry": "A", "relative_intensity": null, "raman_active": true, "kinetic_energy": "C 38%, H 32%, O 30%", "motion": "stretches C–O symmetrically"}, {"frequency_cm-1": 1445, "symmetry": "B2 (∥ b)", "relative_intensity": 10, "raman_active": true, "kinetic_energy": "C 70%, O 26%", "motion": "stretches C–O symmetrically"}, {"frequency_cm-1": 1455, "symmetry": "B2 (∥ b)", "relative_intensity": 0, "raman_active": true, "kinetic_energy": "C 38%, H 33%, O 30%", "motion": "stretches C–O symmetrically"}, {"frequency_cm-1": 1470, "symmetry": "A", "relative_intensity": null, "raman_active": true, "kinetic_energy": "C 71%, O 27%", "motion": "stretches C–O symmetrically"}, {"frequency_cm-1": 1497, "symmetry": "B3 (∥ a)", "relative_intensity": 0, "raman_active": true, "kinetic_energy": "C 44%, H 38%, O 18%"}, {"frequency_cm-1": 1500, "symmetry": "B1 (∥ c)", "relative_intensity": 0, "raman_active": true, "kinetic_energy": "H 62%, C 27%", "motion": "bends C₄H₄O₆ groups"}, {"frequency_cm-1": 1503, "symmetry": "B3 (∥ a)", "relative_intensity": 4, "raman_active": true, "kinetic_energy": "C 53%, H 28%, O 19%", "motion": "stretches C–O antisymmetrically"}, {"frequency_cm-1": 1503, "symmetry": "A", "relative_intensity": null, "raman_active": true, "kinetic_energy": "H 62%, C 27%", "motion": "bends C₄H₄O₆ groups"}, {"frequency_cm-1": 1505, "symmetry": "B2 (∥ b)", "relative_intensity": 1, "raman_active": true, "kinetic_energy": "H 57%, C 30%", "motion": "bends C₄H₄O₆ groups"}, {"frequency_cm-1": 1512, "symmetry": "B1 (∥ c)", "relative_intensity": 2, "raman_active": true, "kinetic_energy": "C 74%, O 24%", "motion": "stretches C–O antisymmetrically"}, {"frequency_cm-1": 1529, "symmetry": "A", "relative_intensity": null, "raman_active": true, "kinetic_energy": "C 64%, H 36%", "motion": "stretches C–C"}, {"frequency_cm-1": 1531, "symmetry": "B2 (∥ b)", "relative_intensity": 0, "raman_active": true, "kinetic_energy": "C 64%, H 35%", "motion": "stretches C–C"}, {"frequency_cm-1": 1533, "symmetry": "B1 (∥ c)", "relative_intensity": 0, "raman_active": true, "kinetic_energy": "C 72%, O 25%", "motion": "stretches C–O antisymmetrically"}, {"frequency_cm-1": 1545, "symmetry": "B3 (∥ a)", "relative_intensity": 17, "raman_active": true, "kinetic_energy": "C 73%, O 25%", "motion": "stretches C–O antisymmetrically"}, {"frequency_cm-1": 1593, "symmetry": "B1 (∥ c)", "relative_intensity": 25, "raman_active": true, "kinetic_energy": "C 72%, O 26%", "motion": "stretches C–O antisymmetrically"}, {"frequency_cm-1": 1601, "symmetry": "A", "relative_intensity": null, "raman_active": true, "kinetic_energy": "C 71%, O 27%", "motion": "stretches C–O antisymmetrically"}, {"frequency_cm-1": 1602, "symmetry": "B3 (∥ a)", "relative_intensity": 7, "raman_active": true, "kinetic_energy": "C 71%, O 25%", "motion": "stretches C–O antisymmetrically"}, {"frequency_cm-1": 1610, "symmetry": "B1 (∥ c)", "relative_intensity": 4, "raman_active": true, "kinetic_energy": "H 84%", "motion": "bends H₂O groups"}, {"frequency_cm-1": 1611, "symmetry": "B3 (∥ a)", "relative_intensity": 0, "raman_active": true, "kinetic_energy": "H 75%, C 19%", "motion": "bends H₂O groups"}, {"frequency_cm-1": 1613, "symmetry": "B3 (∥ a)", "relative_intensity": 0, "raman_active": true, "kinetic_energy": "C 74%, H 22%", "motion": "stretches C–C"}, {"frequency_cm-1": 1616, "symmetry": "B1 (∥ c)", "relative_intensity": 0, "raman_active": true, "kinetic_energy": "C 82%", "motion": "stretches C–C"}, {"frequency_cm-1": 1642, "symmetry": "B2 (∥ b)", "relative_intensity": 0, "raman_active": true, "kinetic_energy": "C 90%", "motion": "stretches C–C antisymmetrically"}, {"frequency_cm-1": 1644, "symmetry": "A", "relative_intensity": null, "raman_active": true, "kinetic_energy": "C 90%", "motion": "stretches C–C antisymmetrically"}, {"frequency_cm-1": 1683, "symmetry": "B2 (∥ b)", "relative_intensity": 5, "raman_active": true, "kinetic_energy": "C 49%, H 30%, O 22%", "motion": "stretches C–O antisymmetrically"}, {"frequency_cm-1": 1687, "symmetry": "A", "relative_intensity": null, "raman_active": true, "kinetic_energy": "H 93%", "motion": "bends H₂O groups"}, {"frequency_cm-1": 1688, "symmetry": "B2 (∥ b)", "relative_intensity": 2, "raman_active": true, "kinetic_energy": "H 66%, C 21%", "motion": "bends H₂O groups"}, {"frequency_cm-1": 2855, "symmetry": "B1 (∥ c)", "relative_intensity": 11, "raman_active": true, "kinetic_energy": "H 92%", "motion": "stretches O–H"}, {"frequency_cm-1": 2855, "symmetry": "B3 (∥ a)", "relative_intensity": 0, "raman_active": true, "kinetic_energy": "H 92%", "motion": "stretches O–H"}, {"frequency_cm-1": 2912, "symmetry": "B2 (∥ b)", "relative_intensity": 100, "raman_active": true, "kinetic_energy": "H 93%", "motion": "stretches O–H"}, {"frequency_cm-1": 2958, "symmetry": "A", "relative_intensity": null, "raman_active": true, "kinetic_energy": "H 93%", "motion": "stretches O–H"}, {"frequency_cm-1": 3049, "symmetry": "A", "relative_intensity": null, "raman_active": true, "kinetic_energy": "H 92%", "motion": "stretches C–H"}, {"frequency_cm-1": 3050, "symmetry": "B2 (∥ b)", "relative_intensity": 0, "raman_active": true, "kinetic_energy": "H 92%", "motion": "stretches C–H"}, {"frequency_cm-1": 3062, "symmetry": "B1 (∥ c)", "relative_intensity": 0, "raman_active": true, "kinetic_energy": "H 92%", "motion": "stretches C–H"}, {"frequency_cm-1": 3063, "symmetry": "B3 (∥ a)", "relative_intensity": 0, "raman_active": true, "kinetic_energy": "H 92%", "motion": "stretches C–H"}, {"frequency_cm-1": 3184, "symmetry": "B3 (∥ a)", "relative_intensity": 0, "raman_active": true, "kinetic_energy": "H 92%", "motion": "stretches C–H"}, {"frequency_cm-1": 3184, "symmetry": "B1 (∥ c)", "relative_intensity": 0, "raman_active": true, "kinetic_energy": "H 92%", "motion": "stretches C–H"}, {"frequency_cm-1": 3185, "symmetry": "A", "relative_intensity": null, "raman_active": true, "kinetic_energy": "H 92%", "motion": "stretches C–H"}, {"frequency_cm-1": 3185, "symmetry": "B2 (∥ b)", "relative_intensity": 0, "raman_active": true, "kinetic_energy": "H 92%", "motion": "stretches C–H"}, {"frequency_cm-1": 3200, "symmetry": "B1 (∥ c)", "relative_intensity": 0, "raman_active": true, "kinetic_energy": "H 92%", "motion": "stretches C–H"}, {"frequency_cm-1": 3201, "symmetry": "B3 (∥ a)", "relative_intensity": 0, "raman_active": true, "kinetic_energy": "H 92%", "motion": "stretches C–H"}, {"frequency_cm-1": 3203, "symmetry": "B2 (∥ b)", "relative_intensity": 0, "raman_active": true, "kinetic_energy": "H 91%", "motion": "stretches C–H"}, {"frequency_cm-1": 3204, "symmetry": "A", "relative_intensity": null, "raman_active": true, "kinetic_energy": "H 91%", "motion": "stretches C–H"}, {"frequency_cm-1": 3588, "symmetry": "B1 (∥ c)", "relative_intensity": 6, "raman_active": true, "kinetic_energy": "H 96%", "motion": "stretches O–H symmetrically"}, {"frequency_cm-1": 3588, "symmetry": "B3 (∥ a)", "relative_intensity": 8, "raman_active": true, "kinetic_energy": "H 96%", "motion": "stretches O–H symmetrically"}, {"frequency_cm-1": 3607, "symmetry": "A", "relative_intensity": null, "raman_active": true, "kinetic_energy": "H 95%", "motion": "stretches O–H"}, {"frequency_cm-1": 3608, "symmetry": "B2 (∥ b)", "relative_intensity": 1, "raman_active": true, "kinetic_energy": "H 95%", "motion": "stretches O–H"}, {"frequency_cm-1": 3697, "symmetry": "A", "relative_intensity": null, "raman_active": true, "kinetic_energy": "H 93%", "motion": "stretches O–H"}, {"frequency_cm-1": 3698, "symmetry": "B2 (∥ b)", "relative_intensity": 0, "raman_active": true, "kinetic_energy": "H 93%", "motion": "stretches O–H"}, {"frequency_cm-1": 3709, "symmetry": "B1 (∥ c)", "relative_intensity": 0, "raman_active": true, "kinetic_energy": "H 93%", "motion": "stretches O–H antisymmetrically"}, {"frequency_cm-1": 3709, "symmetry": "B3 (∥ a)", "relative_intensity": 24, "raman_active": true, "kinetic_energy": "H 93%", "motion": "stretches O–H antisymmetrically"}]}, "structure": {"cell": {"a": 6.807, "b": 30.394, "c": 7.455}, "sites": [["Na", "4b", 0, 0.1405, 0.25], ["Gd", "4b", 0, 0.6949, 0.25], ["H", "8c", 0.1192, 0.104, 0.5963], ["H", "8c", 0.1121, 0.3488, 0.3784], ["H", "8c", 0.1083, 0.0992, 0.9116], ["H", "8c", 0.2225, 0.2899, 0.2281], ["H", "8c", 0.1858, 0.0502, 0.2387], ["H", "8c", 0.1858, 0.0316, 0.7648], ["C", "4b", 0, 0.4144, 0.25], ["C", "4b", 0, 0.4634, 0.25], ["C", "4b", 0, 0.5548, 0.25], ["C", "4b", 0, 0.6036, 0.25], ["C", "8c", 0.0915, 0.2857, 0.3114], ["C", "8c", 0.106, 0.2425, 0.4129], ["C", "8c", 0.1773, 0.4865, 0.2581], ["C", "8c", 0.1778, 0.468, 0.7434], ["O", "8c", 0.0093, 0.1009, 0.5149], ["O", "8c", 0.0403, 0.2416, 0.5693], ["O", "8c", 0.0789, 0.3202, 0.4394], ["O", "8c", 0.1596, 0.3942, 0.2816], ["O", "8c", 0.1616, 0.3755, 0.7506], ["O", "8c", 0.1795, 0.2098, 0.3331]], "relaxed_in": "r²SCAN+rVV10", "starting_structure": "a measured one from the Crystallography Open Database"}, "ground_state": {"method": "r²SCAN+rVV10", "program": "dft", "energy_above_hull_meV_per_atom": 136, "magnetic_order": "ferromagnetic", "kind_of_order_is_decided_in_this_method": false}, "notes_on_the_results": {"notes": ["The Born charges, as means over directions and each element's atoms, are 1.22 for Na, 4.03 for Gd, 0.37 for H, 0.62 for C and −1.43 for O. A line's dipole needn't follow from the mean Born charges, since their principal values run from −0.03 to 2.07 for H, from −0.99 to 3.45 for C and from −3.17 to −0.56 for O.", "The lowest vibration at Γ, at 60i cm⁻¹, is too near zero to tell whether the crystal would distort.", "A proton lies in a short hydrogen bond, which harmonic vibrations describe poorly.", "The remaining notes are on the crystal's structure and ground state.", "The magnetic order is undecided, since the lowest states are too close to rank with confidence."]}, "run_times": {"this_property": ["r²SCAN+rVV10 finite-difference Γ-point phonons with their ground state (76 atoms, 15 k-points, spin-polarised): 32 min on 16 vCPUs (AMD EPYC).", "r²SCAN+rVV10 single point with Berry-phase polarisation, 115 runs (76 atoms, 48 k-points, spin-polarised): 41 s to 4.4 min each on 16 vCPUs, summing to 2.7 h.", "HSE06 single point (76 atoms, 6 k-points, spin-polarised): 3.3 min on 16 vCPUs (Intel Xeon).", "HSE06 DFPT permittivity and Born charges with their ground state (76 atoms, 6 k-points, further k-points of its own for the field's response, spin-polarised): 7.3 min on 32 vCPUs (AMD EPYC).", "Together these used 57 vCPU-hours."]}}